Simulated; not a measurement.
{"formula": "LaMoPO", "space_group": "P4/nmm", "property": "Bader charges", "method": {"name": "r²SCAN, with Bader's analysis of the density", "program": "our DFT code", "known_error": "In our tests on over 100 crystals, our DFT code's and VASP's mean charges of an element differed by 0.01 e in the median, and by about 0.3 e at most, in perchlorates, where our DFT code's match a calculation with all the electrons."}, "notes": ["A Bader charge is not an oxidation state: in a salt it's usually smaller, and in an alloy it also counts how the atoms share the space.", "Our own script averages the atoms' charges, and gives any maximum of the density on a bond between two like atoms of a non-metal or metalloid to those atoms.", "Electrons between the atoms, as in an electride, count as an atom's unless the density has a maximum there."], "structure": {"origin_choice": 2, "cell": {"a": 3.926, "c": 9.349}, "sites": [["La", "2c", 0.25, 0.25, 0.3623], ["Mo", "2a", 0.75, 0.25, 0], ["P", "2c", 0.25, 0.25, 0.8332], ["O", "2b", 0.75, 0.25, 0.5]], "relaxed_in": "r²SCAN", "starting_structure": "a calculated one from the Open Quantum Materials Database"}, "values": {"mean_charges_e": {"La": 2.0, "Mo": 0.58, "P": -1.24, "O": -1.33}, "mean_basin_volumes_Å3": {"La": 19.2, "Mo": 16.7, "P": 23.4, "O": 12.7}}, "ground_state": {"method": "r²SCAN", "program": "our DFT code", "energy_above_hull_meV_per_atom": 20, "magnetic_order": "none"}, "run_times": {"this_property": ["Our DFT code, r²SCAN single point with Bader charges (8 atoms, 648 k-points): 31 s on 4 vCPUs (Intel Xeon)."]}}